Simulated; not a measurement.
{"formula": "Sc4Mg3Au", "space_group": "P4/mmm", "property": "magnetic moments under pressure", "method": {"name": "r²SCAN, from cells of slightly less and more volume with the shape and atoms relaxed, at 0 K", "program": "dft", "known_error": "In our tests of r²SCAN on three strongly magnetic metals, the net moment's fall with pressure was within 12% of the measured one in two of them, but three times too small in YFe₂, and in 29 crystals whose d ln m/d ln V was 1 or more, another meta-GGA found no magnetic order in half, and typically differed by a factor of two in the rest."}, "notes": ["The values leave out spin–orbit coupling."], "caution": "The crystal's structure or ground state is in some doubt; see the notes after the results.", "structure": {"cell": {"a": 3.523, "c": 14.222}, "sites": [["Sc", "2g", 0, 0, 0.132], ["Sc", "2g", 0, 0, 0.3895], ["Mg", "1c", 0.5, 0.5, 0], ["Mg", "2h", 0.5, 0.5, 0.2584], ["Au", "1d", 0.5, 0.5, 0.5]], "relaxed_in": "r²SCAN", "starting_structure": "a calculated one from the Alexandria database"}, "values": {"log_moment_slope_with_log_volume": 2.73, "hydrostatic_bulk_modulus_GPa": 60.4}, "ground_state": {"method": "r²SCAN", "program": "dft", "energy_above_hull_meV_per_atom": 38, "magnetic_order": "antiferromagnetic", "kind_of_order_is_decided_in_this_method": false}, "notes_on_the_results": {"notes": ["With 2% less and more volume (steps of 0.02 in ln V), and the shape and atoms relaxed, in the same magnetic order, the pressure changes by +1.26 and −1.16 GPa, which is a bulk modulus of 60.4 GPa. Each 1% of volume changes a by 0.22% and c by 0.55%.", "The integral of the spin density's size, which is 0.10 μB per atom, changes by −5.50% when squeezed and by +5.41% when stretched, so d ln m/d ln V is 2.73.", "The remaining notes are on the crystal's structure and ground state.", "The magnetic order is undecided, since the lowest states are too close to rank with confidence. DFT often gives a metal weak moments that the real one lacks, so this one's may not be real."]}, "run_times": {"this_property": ["r²SCAN relaxation in a fixed cell, 7 runs (8 atoms, 484 k-points, spin-polarised): from 12 s (1 step) to 68 s (4 steps) on 16 vCPUs, summing to 4.9 min."]}}